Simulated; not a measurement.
{"formula": "ZnSO4", "space_group": "Pnma", "property": "Seebeck coefficient against doping and temperature", "of": {"carriers": "electrons"}, "method": {"name": "Boltzmann equation at a constant relaxation time, on r²SCAN's bands with spin–orbit coupling", "program": "The DFT code and BoltzTraP2 26.3.1", "known_error": "In our only tests with gaps over 1 eV in r²SCAN, on three oxides and TiCoSb, whose gaps reach 2.2 eV, it fell short of all 14 measured coefficients, typically by a third. Our checks add no k-points between the lines that a note describes, so a value can occasionally be off by several times what they show, above all where many bands cross near an edge, as in a supercell."}, "notes": ["Each mass is that of one parabolic band with as many electrons and the same conductivity or Seebeck coefficient.", "The values without an axis are for grains of all orientations side by side.", "While one sign of carrier conducts, the coefficient depends on how the relaxation time changes with energy, and not on its length. The second set of values has scattering in proportion to the density of states, which in doped crystals missed measurements by more, nearly always falling short, and sometimes had the wrong sign.", "The highest power factor is sought among the dopings of 10¹⁷ to 10²¹ per cm³ that give the coefficient the carriers' own sign, and leave the Fermi level within 0.5 eV of the gap.", "Doping only moves the Fermi level in the static crystal's bands, which is crude at 10²¹ per cm³. Phonon drag and polarons are left out, and whether the crystal can be so doped or so heated isn't calculated.", "The remaining notes are on the crystal's structure and ground state.", "The gap in r²SCAN is typically 20 to 30% too narrow, by our tests."], "values": {"net_doping_per_cm3": [1e+18, 1e+19, 1e+20, 1e+21], "seebeck_coefficient_microvolt_per_K": {"300 K": [-396, -206, -65, null], "600 K": [-487, -291, -119, null], "900 K": [-540, -343, -160, null]}, "seebeck_coefficient_with_scattering_by_density_of_states_microvolt_per_K": {"300 K": [-352, -166, -42, null], "600 K": [-440, -246, -84, null], "900 K": [-492, -296, -118, null]}, "seebeck_coefficient_by_axis_microvolt_per_K": {"a": {"300 K": [-396, null, null, null], "600 K": [-486, null, -119, null], "900 K": [-540, -343, -160, null]}, "b": {"300 K": [null, -206, -65, null], "600 K": [-486, -291, -119, null], "900 K": [-540, -343, -160, null]}, "c": {"300 K": [-397, -207, -65, null], "600 K": [-487, -291, -119, null], "900 K": [-540, -343, -160, null]}}, "conductivity_over_relaxation_time_1e18_per_ohm_m_s": {"300 K": [0.059, 0.59, 5.7, null], "600 K": [0.058, 0.58, 5.6, null], "900 K": [0.056, 0.56, 5.5, null]}, "conductivity_over_relaxation_time_by_axis_1e18_per_ohm_m_s": {"a": {"300 K": [0.064, null, 6.1, null], "600 K": [0.062, null, 6.0, null], "900 K": [0.061, 0.61, 5.9, null]}, "b": {"300 K": [null, 0.54, 5.2, null], "600 K": [0.053, 0.52, 5.1, null], "900 K": [0.051, 0.51, 5.0, null]}, "c": {"300 K": [0.06, 0.59, 5.8, null], "600 K": [0.058, 0.58, 5.7, null], "900 K": [0.057, 0.57, 5.6, null]}}, "fermi_level_above_the_conduction_band_bottom_eV": {"300 K": [-0.05, 0.02, 0.16, null], "600 K": [-0.16, -0.04, 0.15, null], "900 K": [-0.29, -0.11, 0.12, null]}, "conductivity_mass_in_electron_masses": {"300 K": [0.48, 0.48, 0.5, null], "600 K": [0.49, 0.49, 0.5, null], "900 K": [0.5, 0.5, 0.51, null]}, "seebeck_mass_in_electron_masses": {"300 K": [0.47, 0.47, 0.48, null], "600 K": [0.47, 0.47, 0.48, null], "900 K": [0.48, 0.48, 0.48, null]}, "highest_power_factor_over_relaxation_time_1e10_W_per_m_K2_s": {"300 K": 2.9, "600 K": 8.0, "900 K": 14}, "doping_at_that_power_factor_per_cm3": {"300 K": 3e+19, "600 K": 8e+19, "900 K": 1e+20}, "seebeck_coefficient_at_that_power_factor_microvolt_per_K": {"300 K": -130, "600 K": -136, "900 K": -134}, "gap_of_these_bands_eV": 4.84}, "structure": {"cell": {"a": 8.615, "b": 6.678, "c": 4.763}, "sites": [["Zn", "4a", 0, 0, 0], ["S", "4c", 0.1785, 0.25, 0.4709], ["O", "4c", 0.1261, 0.25, 0.7676], ["O", "4c", 0.353, 0.25, 0.453], ["O", "8d", 0.125, 0.0663, 0.3331]], "relaxed_in": "r²SCAN", "starting_structure": "a measured one from the Crystallography Open Database"}, "ground_state": {"method": "r²SCAN", "program": "dft", "energy_above_hull_meV_per_atom": 0, "magnetic_order": "none"}, "notes_on_the_results": {"notes": ["The bands have a gap of 4.84 eV, against a gap of 4.84 eV without spin–orbit coupling.", "Within 0.3 eV of their bottom, the conduction bands have minima at Γ (one valley).", "The sums count the calculated bands' states within 1.2 eV of the band edges, with BoltzTraP2's limit on the Fermi function's argument (fd._FD_XMAX) set to 60. For the second set, our script finds the mean squared velocity at each energy in bins of 0.005 meV, on up to eight randomly shifted k-meshes.", "BoltzTraP2 interpolated the bands from 453 k-points that symmetry leaves distinct, and misses further points near the edges by about 1 meV. The crystal's lattice planes lie up to 8.6 Å apart, so each k-point near a band edge was put on a line of 12 across the zone, at right angles to those planes. As a check, the sums were repeated with lines of half as many, and with a Fourier series that is smoother from one line to the next, each time with other random shifts. That changes the given tables of Seebeck coefficients and conductivities by 5% or less, with a coefficient's size taken as at least 86 μV/K and at most 500. Any that it changes by over 5%, or doesn't give, is null, as is an axis's coefficient wherever its conductivity is. So is any mass or power factor that rests on one, or itself changes by over 10%, or whose best doping isn't settled.", "A Seebeck coefficient is also null where the Fermi level would lie over 0.5 eV beyond the gap, which wasn't calculated."]}, "run_times": {"this_property": ["r²SCAN+SOC single point with band energies, 5 runs (24 atoms, 36 k-points): from 23 s (bands at 36 k-points) to 2.0 min (bands at 143 k-points) on 16 vCPUs, summing to 5.6 min.", "BoltzTraP2, band interpolation and Boltzmann transport, 3 runs (24 atoms, 14 bands): from 27 s (453 irreducible k-points) to 30 s (298 irreducible k-points) on 4 vCPUs (AMD EPYC), summing to 85 s.", "BoltzTraP2, band interpolation and search for valleys (24 atoms, 14 bands, 173 irreducible k-points): 2 s on 4 vCPUs (Intel Xeon).", "Together these used 95 vCPU-minutes."]}}